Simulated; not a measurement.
{"formula": "SrZn2As2", "space_group": "P-3m1", "property": "point defect", "of": {"defect": "Sr on Zn's site"}, "method": {"name": "DD-RSH-CAM supercell at one k-point, with the atoms held where r²SCAN left them after a search in PBEsol, and corrected for its size", "program": "VASP 6.6.1, with our DFT code for the band gap and the permittivities, and pydefect 0.10.1 for the correction", "known_error": "This sort of defect wasn't checked systematically, but donors' levels deeper than 0.1 eV were 0.4 eV from measured ones on average, and anion vacancies' 0.2 eV."}, "notes": ["Charges from +2 to −2 were calculated, in a supercell of 50 atoms whose images lie 10.3 Å apart. There, at one mean-value k-point, away from Γ, VASP relaxed 15 defect structures with PBEsol, and then, with r²SCAN, the best at each charge that the defect held. A relaxation stops, often at its first step in the second functional, once it is predicted to gain under 4 meV more in the first or 8 meV in the second, and that gain is counted. One that runs out of steps may have up to 50 meV left. The size correction (after Kumagai and Oba) uses a static permittivity of 17 to 20 by axis.", "An electron that might trap itself beside it wasn't sought. Only the nearest neighbours are listed, so longer bonds may be left out."], "caution": "The crystal's structure or ground state is in some doubt; see the notes after the results.", "values": {"host_band_gap_eV": 1.32, "stable_charges": [0], "transition_levels": []}, "structure": {"cell": {"a": 4.214, "c": 7.271}, "sites": [["Sr", "1a", 0, 0, 0], ["Zn", "2d", "1/3", "2/3", 0.3713], ["As", "2d", "1/3", "2/3", 0.7278]], "relaxed_in": "r²SCAN", "starting_structure": "a calculated one from the Materials Project"}, "ground_state": {"method": "r²SCAN", "program": "our DFT code", "energy_above_hull_meV_per_atom": 0, "magnetic_order": "none"}, "notes_on_the_results": {"notes": ["VASP then ran DD-RSH-CAM on one of the defect's structures and on the perfect cell, with the atoms held. Those are the states that were stable in r²SCAN or might become so, and the hybrid hasn't tested any other charge. The valence-band top is the perfect cell's highest level, moved by r²SCAN's step from its k-point to the true top, and the gap of 1.3 eV is DD-RSH-CAM's by our DFT code. DD-RSH-CAM's share of exact exchange falls from 100% at short range to 9% at long range, which is the inverse of the crystal's electronic permittivity, and is half way between at 0.4 Å.", "The defect is neutral at every Fermi level, with no level found in the gap. No positive state was found to be stable in the gap. No negative state was found to be stable in the gap.", "Counting from the valence-band top, the study from r²SCAN's energies, in HSE06's gap of 1.1 eV, has no level in the gap.", "At a charge of 0, it has 4 As at 2.80 to 2.83 Å and 3 Zn at 3.16 to 3.20 Å, where Zn had 4 As at 2.54 to 2.59 Å and 3 Zn at 3.07 Å.", "The remaining notes are on the crystal's structure and ground state.", "Learned potentials relaxed some other structures of this formula and put them higher, and DFT didn't calculate them, so one may still be lower.", "At its size, the gap in r²SCAN is typically 20 to 40% too narrow, by our tests, and can be under half the real one."]}, "run_times": {"this_property": ["Our DFT code, r²SCAN DFPT permittivity and Born charges with their ground state (5 atoms, 375 k-points, further k-points of its own for the field's response): 34 s on 16 vCPUs (AMD EPYC).", "Our DFT code, RPA@r²SCAN dielectric matrix at one q-point with its ground state (5 atoms, 9 k-points, 1,004 empty bands, 150 eV screening cutoff): 9 s on 16 vCPUs (Intel Xeon).", "Our DFT code, DD-RSH-CAM single point (5 atoms, 196 k-points): 31 s on 16 vCPUs (Intel Xeon).", "Our DFT code, DD-RSH-CAM's screened stand-in single point with band energies (5 atoms, 196 k-points, bands at 2 k-points): 36 s on 16 vCPUs (Intel Xeon).", "Our DFT code, r²SCAN single point (5 atoms, 144 k-points): 5 s on 4 vCPUs (Intel Xeon 6975P-C).", "Our DFT code, HSE06 single point with band energies (5 atoms, 196 k-points, bands at 2 k-points): 94 s on 16 vCPUs (AMD EPYC 7R43).", "Our DFT code, r²SCAN single point with band energies (5 atoms, 196 k-points, bands at 4 k-points): 3 s on 4 vCPUs (Intel Xeon 6975P-C).", "Our DFT code, r²SCAN DFPT Γ-point phonons, permittivity and Born charges with their ground state (5 atoms, 375 k-points, further k-points of its own for the field's response): 43 s on 16 vCPUs (AMD EPYC).", "pydefect, finite-size charge corrections, 12 runs: 2 to 5 s each on 4 vCPUs, summing to 47 s.", "Its runs, timed or not, include those on the perfect crystal, and the semilocal search for the defect's structures."]}}